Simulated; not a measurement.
{"formula": "Ca2CuZn", "space_group": "Amm2", "property": "plasma frequency and Fermi velocity", "method": {"name": "r²SCAN", "program": "The DFT code and BoltzTraP2 26.3.1", "known_error": "In our tests on 28 metals, its plasma frequencies missed the measured ones by 13% in the median and were mostly too high, most of all in the magnets Fe and FeSn, at 1.7 and 2.6 times the measured."}, "notes": ["BoltzTraP2 interpolated the bands from 808 irreducible k-points. The sums over the Fermi surface are at 300 K, without spin–orbit coupling. The plasma frequency is Drude's, unscreened. All electrons are taken to have one mean free path λ, which isn't calculated. Correlations that make electrons heavier are left out."], "structure": {"cell": {"a": 4.278, "b": 4.265, "c": 10.95}, "sites": [["Ca", "2a", 0, 0, 0], ["Ca", "2b", 0.5, 0, 0.2874], ["Cu", "2a", 0, 0, 0.7008], ["Zn", "2b", 0.5, 0, 0.5859]], "relaxed_in": "r²SCAN", "starting_structure": "a calculated one from the Open Quantum Materials Database"}, "values": {"plasma_frequency_eV": 4.8, "rms_fermi_velocity_1e5_m_per_s": 5.95, "resistivity_times_mean_free_path_1e-16_ohm_m2": 13.8, "lowest_plasma_frequency_eV": 3.6, "highest_plasma_frequency_eV": 5.89, "resistivity_times_mean_free_path_along_best_axis_1e-16_ohm_m2": 9.55, "resistivity_times_mean_free_path_along_worst_axis_1e-16_ohm_m2": 22.8}, "ground_state": {"method": "r²SCAN", "program": "dft", "energy_above_hull_meV_per_atom": 4, "magnetic_order": "none"}, "notes_on_the_results": {"notes": ["The plasma frequency is 5.89 eV along a, 4.64 along b and 3.60 along c, with a root mean square of 4.80. On their own k-mesh, these sums have 0.62 states per eV and atom at the Fermi level.", "The resistivity times λ is 9.55 × 10⁻¹⁶ Ω m² along a, 14.4 along b and 22.8 along c, with a harmonic mean of 13.8."]}, "run_times": {"this_property": ["r²SCAN single point with band energies, 4 runs (4 atoms, 480 k-points): from 20 s (bands at 150 k-points) to 32 s (bands at 320 k-points) on 4 vCPUs (AMD EPYC), summing to 1.7 min.", "r²SCAN single point with band energies (4 atoms, 480 k-points, bands at 808 k-points): 11 s on 16 vCPUs (AMD EPYC).", "BoltzTraP2, band interpolation and Boltzmann transport, 3 runs (4 atoms, 4 bands): from 9 s (342 irreducible k-points) to 14 s (808 irreducible k-points) on 4 vCPUs (Intel Xeon), summing to 34 s.", "Together these used 12 vCPU-minutes."]}}